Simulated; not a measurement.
{"formula": "NiRh3Pt4", "space_group": "I4/mmm", "property": "magnetocrystalline anisotropy and orbital moments", "method": {"name": "r²SCAN with spin–orbit coupling, in the projected form, by second variation, summed by tetrahedra, without the spins' canting", "program": "dft", "known_error": "On 20 ferromagnetic metals in our tests, given their measured structures and orders, it had the measured easy direction for 16 and the anisotropy constant within a factor of two for 10, but another order can reverse its sign. r²SCAN has no unique form for spins that can tilt. On 60 random magnets with small cells, in the DFT code but with smearing, older PAW data and coarser k-meshes, the spin–orbit part in its multicollinear form, which we trust less, differed from the projected form's by a median of 21%, and had the other sign for 6."}, "notes": ["The anisotropy field is 2K/M, the magnetic hardness is √(K/μ₀M²), and the bound on the energy product is for a coercivity as large as that field.", "With so heavy an element, second variation can be a third off a self-consistent result.", "The anisotropy is for 0 K, and includes the dipolar energy. We haven't tested the orbital moments against measurements.", "An element's sites are numbered as they come in the structure.", "The remaining notes are on the crystal's structure and ground state.", "The magnetic orders were compared without spin–orbit coupling, which is strong on Rh, and can change which is lowest.", "r²SCAN can give a metal moments that are too large, or that the real one lacks, and can choose the wrong order."], "structure": {"cell": {"a": 3.842, "c": 15.461}, "sites": [["Ni", "2a", 0, 0, 0], ["Rh", "2b", 0, 0, 0.5], ["Rh", "4e", 0, 0, 0.2503], ["Pt", "8g", 0, 0.5, 0.1225]], "relaxed_in": "r²SCAN", "starting_structure": "a calculated one from the Alexandria database"}, "values": {"anisotropy_constant_MJ_per_m3": 2.16, "anisotropy_energy_meV_per_magnetic_atom": 0.51, "easy_axis": "c", "direction_is_clear_of_the_k_point_error": true, "anisotropy_field_T": 11, "magnetic_hardness_parameter": 3.23, "bound_on_the_energy_product_kJ_per_m3": 52, "spin_magnetisation_T": 0.51, "orbital_moments_μB": {"spins along c": {"Ni": 0.047, "Rh1": 0.08, "Rh2": 0.066, "Pt": 0.069}, "spins along [110]": {"Ni": 0.024, "Rh1": 0.072, "Rh2": 0.05, "Pt": 0.073}}}, "ground_state": {"method": "r²SCAN", "program": "dft", "energy_above_hull_meV_per_atom": 18, "magnetic_order": "ferromagnetic"}, "notes_on_the_results": {"notes": ["Spin–orbit coupling is added to the collinear state by second variation. In r²SCAN the spin moments within atomic spheres are Ni 1.11, Rh1 0.58, Rh2 0.97, Pt 0.38 μB. The magnetic atoms are taken to be those of Ni and Rh2.", "The easy axis is c. Spins at right angles to it, along [110], cost 0.51 meV per magnetic atom more, so K = 2.16 MJ/m³, to within about 0.19 from the k-points and how they are summed.", "In meV per magnetic atom, the energy along [110] less that along c is made of +0.61 from spin–orbit coupling in second variation with smearing, −0.09 from removing the smearing and +0.00 from the dipolar fields between the atoms (without a sample's shape). Half the change in each element's spin–orbit energy is Ni +0.15, Rh −0.48, Pt +0.91. That splits what two elements cause together equally between them, and would add up to the first part if second order were exact.", "Orbital moments are means over a site's atoms, projected on orthogonalised (Löwdin) atomic orbitals, in second variation, and positive where parallel to the atom's spin.", "The dipolar part is summed over the spin density of the run without spin–orbit coupling. It leaves out each atom's field on itself, taking an atom to be all the points that lie nearest to it.", "In its projected form, r²SCAN sees the spin density only along the direction that is being tested, so a tilt of the spins away from that direction has no exchange field. Symmetry lets the spins cant when they lie along some of these directions. The projected form leaves out the energy of that canting, which can exceed the whole anisotropy, and reverse its sign.", "The moments in this calculation differ from the ground state's by up to 0.11 μB, so it may be in another electronic state, with another anisotropy.", "The finest k-mesh has 13,824 points. The directions' energies are summed on it by tetrahedra, which have no smearing but converge more slowly with the k-mesh. The density, the spin and orbital moments and the elements' shares have a Gaussian smearing of 0.1 eV. The PAW data and the cutoff, of 627 eV, are the defaults of the DFT code."]}, "run_times": {"this_property": ["r²SCAN single point (8 atoms, 512 k-points, spin-polarised): 46 s on 4 vCPUs (Intel Xeon).", "NumPy and SciPy, dipolar sum over the spin density: 6 s on 4 vCPUs (Intel Xeon).", "r²SCAN single point with force-theorem magnetic anisotropy, continued from the converged state, 3 runs (8 atoms, 512 k-points, spin-polarised): from 1.8 min to 11 min (13,824-point k-mesh for the non-self-consistent bands) on 4 vCPUs (Intel Xeon), summing to 18 min.", "Together these used 76 vCPU-minutes."]}}